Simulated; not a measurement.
{"formula": "Zr4Co2In5", "space_group": "P2/m", "property": "magnetic moments under pressure", "method": {"name": "r²SCAN, from cells of slightly less and more volume with the shape and atoms relaxed, at 0 K", "program": "dft", "known_error": "In our tests of r²SCAN on three strongly magnetic metals, the net moment's fall with pressure was within 12% of the measured one in two of them, but three times too small in YFe₂, and in 29 crystals whose d ln m/d ln V was 1 or more, another meta-GGA found no magnetic order in half, and typically differed by a factor of two in the rest."}, "notes": ["The remaining notes are on the crystal's structure and ground state.", "r²SCAN can give a metal moments that are too large, or that the real one lacks, and can choose the wrong order."], "values": {"log_moment_slope_with_log_volume": 1.88, "hydrostatic_bulk_modulus_GPa": 99.3}, "structure": {"cell": {"a": 7.512, "b": 3.269, "c": 9.125, "beta": 94.74}, "sites": [["Zr", "2m", 0.2963, 0, 0.5609], ["Zr", "2m", 0.3178, 0, 0.154], ["Co", "2n", 0.4258, 0.5, 0.3661], ["In", "1b", 0, 0.5, 0], ["In", "2n", 0.0417, 0.5, 0.3307], ["In", "2n", 0.3401, 0.5, 0.8568]], "relaxed_in": "r²SCAN", "starting_structure": "a calculated one from the Materials Project"}, "ground_state": {"method": "r²SCAN", "program": "dft", "energy_above_hull_meV_per_atom": 0, "magnetic_order": "antiferromagnetic"}, "notes_on_the_results": {"notes": ["With 2% less and more volume (steps of 0.02 in ln V), and the shape and atoms relaxed, in the same magnetic order, the pressure changes by +2.08 and −1.89 GPa, which is a bulk modulus of 99.3 GPa. Each 1% of volume changes a by 0.37%, b by 0.34% and c by 0.29%, and the angles too.", "The integral of the spin density's size, which is 0.26 μB per atom, changes by −3.81% when squeezed and by +3.73% when stretched, so d ln m/d ln V is 1.88."]}, "run_times": {"this_property": ["r²SCAN relaxation in a fixed cell, 7 runs (22 atoms, 200 k-points, spin-polarised): from 65 s (3 steps) to 2.0 min (4 steps) on 16 vCPUs (AMD EPYC), summing to 11 min."]}}